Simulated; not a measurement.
{"formula": "Ba3Pd2Sn4", "space_group": "C2/m", "property": "Bader charges", "method": {"name": "r²SCAN, with Bader's analysis of the density", "program": "our DFT code", "known_error": "In our tests on over 100 crystals, our DFT code's and VASP's mean charges of an element differed by 0.01 e in the median, and by about 0.3 e at most, in perchlorates, where our DFT code's match a calculation with all the electrons."}, "notes": ["Sites are numbered by element in the order of the structure's list, and are given only where an element's atoms differ by 0.05 e or more.", "A Bader charge is not an oxidation state: in a salt it's usually smaller, and in an alloy it also counts how the atoms share the space.", "Our own script averages the atoms' charges, and gives any maximum of the density on a bond between two like atoms of a non-metal or metalloid to those atoms.", "Electrons between the atoms, as in an electride, count as an atom's unless the density has a maximum there.", "The values leave out spin–orbit coupling."], "structure": {"cell": {"a": 13.191, "b": 4.602, "c": 9.703, "beta": 97.75}, "sites": [["Ba", "2a", 0, 0, 0], ["Ba", "4i", 0.3296, 0, 0.3432], ["Pd", "4i", 0.3933, 0, 0.7224], ["Sn", "4i", 0.0507, 0, 0.377], ["Sn", "4i", 0.2761, 0, 0.9243]], "relaxed_in": "r²SCAN", "starting_structure": "a calculated one from the Alexandria database"}, "values": {"mean_charges_e": {"Ba": 1.3, "Pd": -0.93, "Sn": -0.51}, "charges_of_unlike_sites_e": {"Sn1": -0.45, "Sn2": -0.56}, "mean_basin_volumes_Å3": {"Ba": 29.8, "Pd": 30.5, "Sn": 35.4}}, "ground_state": {"method": "r²SCAN", "program": "our DFT code", "energy_above_hull_meV_per_atom": 50, "magnetic_order": "none"}, "run_times": {"this_property": ["Our DFT code, r²SCAN single point with Bader charges (9 atoms, 384 k-points): 20 s on 16 vCPUs (Intel Xeon)."]}}